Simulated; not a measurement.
{"formula": "Cs2Ca2NpO6", "space_group": "C2/m", "property": "magnetic ground state among collinear orders", "method": {"name": "r²SCAN+U (U = 1 eV on Np)", "program": "dft", "known_error": "Our tests don't give its error for the magnetic order of a compound of Np or Pu, and it can choose the wrong order, or give one to a crystal that really has none."}, "notes": ["The moments are spins alone, and a site's is that within a sphere whose radius is about 0.4 of its atom's shortest bond.", "A label such as O1 counts that element's sites, in the structure's order.", "The values with spin–orbit coupling rest on a further run, with no atom moved and the spins started along c. All the others leave it out. A small change in an actinide's spin doesn't show that the coupling matters little.", "The moments on neptunium are the spins alone, without the orbital moment, which opposes the spin and is usually as large or larger. The real moments on neptunium, and their order, may be quite different, or they may vanish.", "With spin–orbit coupling a gap in r²SCAN+U is usually too narrow, so it needn't be nearer the real one than the gap without."], "caution": "Some of these results are doubtful; see the notes after them.", "values": {"magnetic_order": "ferromagnetic", "kind_of_order_is_decided_in_this_method": false, "net_moment_μB_per_formula_unit": 1.0, "magnetisation_T": 0.054, "site_moments_μB": {"Np": 1.08, "O1": -0.05, "O2": -0.05}, "with_spin_orbit": {"sizes_of_spin_moments_μB": {"Np": 0.99}, "net_spin_moment_μB_per_formula_unit": 0.94}, "without_it_on_the_same_k_points": {"sizes_of_spin_moments_μB": {"Np": 1.08}, "net_spin_moment_μB_per_formula_unit": 1.0}, "list_of_orders": [{"order": "parallel spins", "energy_meV_per_magnetic_atom": 0}, {"order": "spins opposed in none of the Np–Np pairs at 5.98 Å and all at 7.24 Å", "energy_meV_per_magnetic_atom": 0.0}, {"order": "spins opposed in all of the Np–Np pairs at 5.98 Å and all at 7.24 Å", "energy_meV_per_magnetic_atom": 0.3}, {"order": "spins opposed in half of the Np–Np pairs at 5.98 Å and all at 7.24 Å", "energy_meV_per_magnetic_atom": 0.3}]}, "structure": {"cell": {"a": 6.059, "b": 10.32, "c": 7.243, "beta": 107.59}, "sites": [["Cs", "4g", 0, 0.1709, 0], ["Ca", "4h", 0, 0.3353, 0.5], ["Np", "2c", 0, 0, 0.5], ["O", "4i", 0.2351, 0, 0.3413], ["O", "8j", 0.2014, 0.1501, 0.6581]], "relaxed_in": "r²SCAN+U (U = 1 eV on Np)", "starting_structure": "a calculated one from the Alexandria database"}, "ground_state": {"method": "r²SCAN+U", "program": "dft", "energy_above_hull_meV_per_atom": 52}, "notes_on_the_results": {"notes": ["By their coarse meshes of k-points, the list's energies can be several meV off.", "The lowest orders that were compared lie within 1 meV per magnetic atom of each other, so in this method the crystal would order only below about 10 K, if at all, unless other pairs of spins couple more strongly.", "The magnetic order is undecided, since the lowest states are too close to rank with confidence. One of them has opposed spins and no net moment, and the values are for another.", "This is the lowest state found from seven collinear starts. The list's distances and energies, per Np, are from rougher runs with fewer k-points, on the structure relaxed from parallel spins. With the full k-points, and relaxed only where that promised a gain, the best other state lies within 0.1 meV per Np of it. In the rougher runs, an opposed order at +0.3 meV per Np has a gap in r²SCAN+U that is 0.05 eV wider than parallel spins'. The list leaves out further states, from +0.3 up.", "The electrons with a U may settle in several states, and this is the lowest that a search found in this cell."]}}